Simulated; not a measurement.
{"series": "Ions by the loss of L from Ru(CO)2L (L neutral), in the gas", "what_changes": "the ligand L", "about": "These values are gathered from the members' own records, and the series may have further members that aren't given here. A pair of members is compared in the methods that have both. The methods disagree on it if two put it in opposite orders, each by more than any stated margin, and it's otherwise too close to tell if one is within that margin. Signs are counted likewise. A percentage is null where the mean size is within the margin. Agreement between methods doesn't show that they're right.", "quantities": [{"quantity": "the threshold at 0 K of dissociative ionisation, in eV", "methods_and_checks": ["A threshold is the least energy that an electron has to bring for the parts at rest, with no barrier or resonance calculated, and a negative one means that the step gives out energy. Single points in PySCF, in a triple-zeta basis with diffuse functions (quadruple zeta for CCSD(T)), on ωB97X-D3(BJ) structures, with a shared spin–orbit shift and, unless the value is vertical, zero-point energy. A member may never have been made. Each ion has the lowest form that any start reached. Other isomers weren't searched for, and may lie lower. The check that follows covers only the members that are marked as within it. On 16 measured thresholds of dissociative ionisation (of halomethanes, three hydrides and three carbonyls), ωB97M-V is off by a mean of 0.25 eV (2.1%), which passes the limit of 3% that was set beforehand, as do its trends."], "members": [{"member": "e⁻ + Ru(cod)(CO)2 → Ru(CO)2⁺ + cod + 2 e⁻ (L = cod, 1,5-cyclooctadiene)", "note": "ωB97M-V lies 0.33 eV outside the other functionals' range for this value, so the main value is unsure. In smaller compounds of transition metals where it did so, CCSD(T) usually lay towards the others.", "ωB97M-V": 9.86, "PBE0-D3(BJ)": 10.19, "r²SCAN-D4": 10.49, "B2GP-PLYP-D3(BJ)": 10.81}, {"member": "e⁻ + Ru(chd)(CO)2 → Ru(CO)2⁺ + chd + 2 e⁻ (L = chd, 1,3-cyclohexadiene)", "ωB97M-V": 9.9, "PBE0-D3(BJ)": 10.19, "r²SCAN-D4": 10.42, "B2GP-PLYP-D3(BJ)": 10.73}, {"member": "e⁻ + Ru(C4H6)(CO)2 → Ru(CO)2⁺ + 1,3-C4H6 + 2 e⁻ (L = C4H6, butadiene)", "ωB97M-V": 9.9, "PBE0-D3(BJ)": 10.17, "r²SCAN-D4": 10.38, "B2GP-PLYP-D3(BJ)": 10.61}, {"member": "e⁻ + Ru(dmbd)(CO)2 → Ru(CO)2⁺ + dmbd + 2 e⁻ (L = dmbd, 2,3-dimethylbutadiene)", "ωB97M-V": 9.96, "PBE0-D3(BJ)": 10.24, "r²SCAN-D4": 10.45, "B2GP-PLYP-D3(BJ)": 10.75}, {"member": "e⁻ + Ru(C2H4)(CO)2 → Ru(CO)2⁺ + C2H4 + 2 e⁻ (L = C2H4, ethylene)", "note": "ωB97M-V is 0.45 eV from CCSD(T) for this value, so the main value is unsure. CCSD(T) is unsure, since its triples move it by 0.61 eV for this value.", "ωB97M-V": 8.71, "PBE0-D3(BJ)": 9.11, "r²SCAN-D4": 9.33, "B2GP-PLYP-D3(BJ)": 9.47, "CCSD(T)": 9.16}, {"member": "e⁻ + Ru(CO)3 → Ru(CO)2⁺ + CO + 2 e⁻ (L = CO, carbonyl)", "note": "ωB97M-V is 0.46 eV from CCSD(T) for this value, so the main value is unsure. CCSD(T) is unsure, since its triples move it by 0.61 eV for this value.", "ωB97M-V": 8.74, "PBE0-D3(BJ)": 9.23, "r²SCAN-D4": 9.51, "B2GP-PLYP-D3(BJ)": 9.56, "CCSD(T)": 9.2}, {"member": "e⁻ + Ru(CO)2(N2) → Ru(CO)2⁺ + N2 + 2 e⁻ (L = N2, dinitrogen)", "note": "ωB97M-V is 0.47 eV from CCSD(T) for this value, so the main value is unsure.", "ωB97M-V": 7.98, "PBE0-D3(BJ)": 8.36, "r²SCAN-D4": 8.6, "B2GP-PLYP-D3(BJ)": 8.75, "CCSD(T)": 8.46}, {"member": "e⁻ + Ru(CO)2(CNMe) → Ru(CO)2⁺ + CNMe + 2 e⁻ (L = CNMe, methyl isocyanide)", "note": "ωB97M-V is 0.55 eV from CCSD(T) for this value, so the main value is unsure.", "ωB97M-V": 8.97, "PBE0-D3(BJ)": 9.41, "r²SCAN-D4": 9.61, "B2GP-PLYP-D3(BJ)": 9.84, "CCSD(T)": 9.52}, {"member": "e⁻ + Ru(CO)2(PF3) → Ru(CO)2⁺ + PF3 + 2 e⁻ (L = PF3, trifluorophosphine)", "note": "ωB97M-V lies 0.35 eV outside the other functionals' range for this value, so the main value is unsure. In smaller compounds of transition metals where it did so, CCSD(T) usually lay towards the others.", "ωB97M-V": 8.74, "PBE0-D3(BJ)": 9.09, "r²SCAN-D4": 9.33, "B2GP-PLYP-D3(BJ)": 9.52}, {"member": "e⁻ + Ru(CO)2(PH3) → Ru(CO)2⁺ + PH3 + 2 e⁻ (L = PH3, phosphine)", "note": "ωB97M-V is 0.51 eV from CCSD(T) for this value, so the main value is unsure.", "ωB97M-V": 8.55, "PBE0-D3(BJ)": 8.9, "r²SCAN-D4": 9.04, "B2GP-PLYP-D3(BJ)": 9.4, "CCSD(T)": 9.06}, {"member": "e⁻ + Ru(CO)2(PMe3) → Ru(CO)2⁺ + PMe3 + 2 e⁻ (L = PMe3, trimethylphosphine)", "note": "ωB97M-V lies 0.39 eV outside the other functionals' range for this value, so the main value is unsure. In smaller compounds of transition metals where it did so, CCSD(T) usually lay towards the others.", "ωB97M-V": 9.04, "PBE0-D3(BJ)": 9.42, "r²SCAN-D4": 9.58, "B2GP-PLYP-D3(BJ)": 9.97}, {"member": "e⁻ + Ru(CO)2(NH3) → Ru(CO)2⁺ + NH3 + 2 e⁻ (L = NH3, ammine)", "note": "ωB97M-V is 0.54 eV from CCSD(T) for this value, so the main value is unsure.", "ωB97M-V": 8.57, "PBE0-D3(BJ)": 8.87, "r²SCAN-D4": 9.06, "B2GP-PLYP-D3(BJ)": 9.37, "CCSD(T)": 9.12}, {"member": "e⁻ + Ru(CO)2(tBu-dad) → Ru(CO)2⁺ + tBu-dad + 2 e⁻ (L = tBu-dad, 1,4-di-tert-butyl-1,4-diazabutadiene)", "note": "ωB97M-V lies 0.44 eV outside the other functionals' range for this value, so the main value is unsure. In smaller compounds of transition metals where it did so, CCSD(T) usually lay towards the others. The singlet of Ru(CO)2(tBu-dad) lies too close to its triplet to be sure of its spin.", "ωB97M-V": 9.97, "PBE0-D3(BJ)": 10.41, "r²SCAN-D4": 10.64, "B2GP-PLYP-D3(BJ)": 10.58}], "agreement": {"margin": 0.05, "all methods": {"on_each_member's_sign": {"agree": 13, "disagree": 0}, "on_each_pair's_order": {"agree": 63, "disagree": 4, "too_close_to_tell": 11}}, "PBE0-D3(BJ) against ωB97M-V": {"on_each_member's_sign": {"agree": 13, "disagree": 0}, "on_each_pair's_order": {"agree": 67, "disagree": 0, "too_close_to_tell": 11}, "mean_difference": 0.362, "mean_absolute_difference_as_percent_of_the_mean_size": 4.0, "mean_absolute_difference_in_changes_between_members_as_percent_of_their_mean_size": 10.4}, "r²SCAN-D4 against ωB97M-V": {"on_each_member's_sign": {"agree": 13, "disagree": 0}, "on_each_pair's_order": {"agree": 67, "disagree": 0, "too_close_to_tell": 11}, "mean_difference": 0.581, "mean_absolute_difference_as_percent_of_the_mean_size": 6.4, "mean_absolute_difference_in_changes_between_members_as_percent_of_their_mean_size": 13.0}, "B2GP-PLYP-D3(BJ) against ωB97M-V": {"on_each_member's_sign": {"agree": 13, "disagree": 0}, "on_each_pair's_order": {"agree": 65, "disagree": 3, "too_close_to_tell": 10}, "mean_difference": 0.805, "mean_absolute_difference_as_percent_of_the_mean_size": 8.8, "mean_absolute_difference_in_changes_between_members_as_percent_of_their_mean_size": 13.0}, "CCSD(T) against ωB97M-V": {"on_each_member's_sign": {"agree": 6, "disagree": 0}, "on_each_pair's_order": {"agree": 12, "disagree": 0, "too_close_to_tell": 3}, "mean_difference": 0.5, "mean_absolute_difference_as_percent_of_the_mean_size": 5.8, "mean_absolute_difference_in_changes_between_members_as_percent_of_their_mean_size": 14.1}}}, {"quantity": "the threshold at 0 K of dissociative attachment, with the electron on what remains, in eV", "methods_and_checks": ["A threshold is the least energy that an electron has to bring for the parts at rest, with no barrier or resonance calculated, and a negative one means that the step gives out energy. Single points in PySCF, in a triple-zeta basis with diffuse functions (quadruple zeta for CCSD(T)), on ωB97X-D3(BJ) structures, with a shared spin–orbit shift and, unless the value is vertical, zero-point energy. A member may never have been made. Each ion has the lowest form that any start reached. Other isomers weren't searched for, and may lie lower. Thresholds of attachment aren't checked against measurements."], "members": [{"member": "e⁻ + Ru(cod)(CO)2 → Ru(CO)2⁻ + cod (L = cod, 1,5-cyclooctadiene)", "ωB97M-V": 1.47, "PBE0-D3(BJ)": 1.38, "r²SCAN-D4": 1.39, "B2GP-PLYP-D3(BJ)": 1.61}, {"member": "e⁻ + Ru(chd)(CO)2 → Ru(CO)2⁻ + chd (L = chd, 1,3-cyclohexadiene)", "ωB97M-V": 1.52, "PBE0-D3(BJ)": 1.37, "r²SCAN-D4": 1.32, "B2GP-PLYP-D3(BJ)": 1.54}, {"member": "e⁻ + Ru(C4H6)(CO)2 → Ru(CO)2⁻ + 1,3-C4H6 (L = C4H6, butadiene)", "ωB97M-V": 1.51, "PBE0-D3(BJ)": 1.35, "r²SCAN-D4": 1.28, "B2GP-PLYP-D3(BJ)": 1.41}, {"member": "e⁻ + Ru(dmbd)(CO)2 → Ru(CO)2⁻ + dmbd (L = dmbd, 2,3-dimethylbutadiene)", "ωB97M-V": 1.58, "PBE0-D3(BJ)": 1.43, "r²SCAN-D4": 1.35, "B2GP-PLYP-D3(BJ)": 1.55}, {"member": "e⁻ + Ru(C2H4)(CO)2 → Ru(CO)2⁻ + C2H4 (L = C2H4, ethylene)", "ωB97M-V": 0.32, "PBE0-D3(BJ)": 0.29, "r²SCAN-D4": 0.23, "B2GP-PLYP-D3(BJ)": 0.27, "CCSD(T)": 0.2}, {"member": "e⁻ + Ru(CO)3 → Ru(CO)2⁻ + CO (L = CO, carbonyl)", "ωB97M-V": 0.35, "PBE0-D3(BJ)": 0.42, "r²SCAN-D4": 0.41, "B2GP-PLYP-D3(BJ)": 0.36, "CCSD(T)": 0.25}, {"member": "e⁻ + Ru(CO)2(N2) → Ru(CO)2⁻ + N2 (L = N2, dinitrogen)", "ωB97M-V": -0.41, "PBE0-D3(BJ)": -0.46, "r²SCAN-D4": -0.5, "B2GP-PLYP-D3(BJ)": -0.45, "CCSD(T)": -0.5}, {"member": "e⁻ + Ru(CO)2(CNMe) → Ru(CO)2⁻ + CNMe (L = CNMe, methyl isocyanide)", "ωB97M-V": 0.58, "PBE0-D3(BJ)": 0.59, "r²SCAN-D4": 0.51, "B2GP-PLYP-D3(BJ)": 0.64, "CCSD(T)": 0.56}, {"member": "e⁻ + Ru(CO)2(PF3) → Ru(CO)2⁻ + PF3 (L = PF3, trifluorophosphine)", "ωB97M-V": 0.35, "PBE0-D3(BJ)": 0.27, "r²SCAN-D4": 0.23, "B2GP-PLYP-D3(BJ)": 0.32}, {"member": "e⁻ + Ru(CO)2(PH3) → Ru(CO)2⁻ + PH3 (L = PH3, phosphine)", "ωB97M-V": 0.16, "PBE0-D3(BJ)": 0.09, "r²SCAN-D4": -0.06, "B2GP-PLYP-D3(BJ)": 0.2, "CCSD(T)": 0.1}, {"member": "e⁻ + Ru(CO)2(PMe3) → Ru(CO)2⁻ + PMe3 (L = PMe3, trimethylphosphine)", "ωB97M-V": 0.65, "PBE0-D3(BJ)": 0.61, "r²SCAN-D4": 0.48, "B2GP-PLYP-D3(BJ)": 0.78}, {"member": "e⁻ + Ru(CO)2(NH3) → Ru(CO)2⁻ + NH3 (L = NH3, ammine)", "ωB97M-V": 0.19, "PBE0-D3(BJ)": 0.05, "r²SCAN-D4": -0.04, "B2GP-PLYP-D3(BJ)": 0.17, "CCSD(T)": 0.16}, {"member": "e⁻ + Ru(CO)2(tBu-dad) → Ru(CO)2⁻ + tBu-dad (L = tBu-dad, 1,4-di-tert-butyl-1,4-diazabutadiene)", "note": "The singlet of Ru(CO)2(tBu-dad) lies too close to its triplet to be sure of its spin.", "ωB97M-V": 1.58, "PBE0-D3(BJ)": 1.59, "r²SCAN-D4": 1.54, "B2GP-PLYP-D3(BJ)": 1.38}], "agreement": {"margin": 0.05, "all methods": {"on_each_member's_sign": {"agree": 11, "disagree": 1, "too_close_to_tell": 1}, "on_each_pair's_order": {"agree": 63, "disagree": 4, "too_close_to_tell": 11}}, "PBE0-D3(BJ) against ωB97M-V": {"on_each_member's_sign": {"agree": 12, "disagree": 0, "too_close_to_tell": 1}, "on_each_pair's_order": {"agree": 68, "disagree": 0, "too_close_to_tell": 10}, "mean_difference": -0.0669, "mean_absolute_difference_as_percent_of_the_mean_size": 9.8, "mean_absolute_difference_in_changes_between_members_as_percent_of_their_mean_size": 10.8}, "r²SCAN-D4 against ωB97M-V": {"on_each_member's_sign": {"agree": 11, "disagree": 1, "too_close_to_tell": 1}, "on_each_pair's_order": {"agree": 67, "disagree": 0, "too_close_to_tell": 11}, "mean_difference": -0.132, "mean_absolute_difference_as_percent_of_the_mean_size": 17.2, "mean_absolute_difference_in_changes_between_members_as_percent_of_their_mean_size": 13.3}, "B2GP-PLYP-D3(BJ) against ωB97M-V": {"on_each_member's_sign": {"agree": 13, "disagree": 0}, "on_each_pair's_order": {"agree": 65, "disagree": 3, "too_close_to_tell": 10}, "mean_difference": -0.00538, "mean_absolute_difference_as_percent_of_the_mean_size": 8.2, "mean_absolute_difference_in_changes_between_members_as_percent_of_their_mean_size": 13.2}, "CCSD(T) against ωB97M-V": {"on_each_member's_sign": {"agree": 6, "disagree": 0}, "on_each_pair's_order": {"agree": 12, "disagree": 0, "too_close_to_tell": 3}, "mean_difference": -0.07, "mean_absolute_difference_as_percent_of_the_mean_size": 20.9, "mean_absolute_difference_in_changes_between_members_as_percent_of_their_mean_size": 13.1}}}, {"quantity": "the threshold at 0 K of dissociative attachment, with the electron on what is lost, in eV", "methods_and_checks": ["A threshold is the least energy that an electron has to bring for the parts at rest, with no barrier or resonance calculated, and a negative one means that the step gives out energy. Single points in PySCF, in a triple-zeta basis with diffuse functions (quadruple zeta for CCSD(T)), on ωB97X-D3(BJ) structures, with a shared spin–orbit shift and, unless the value is vertical, zero-point energy. A member may never have been made. Each ion has the lowest form that any start reached. Other isomers weren't searched for, and may lie lower. Thresholds of attachment aren't checked against measurements."], "members": [{"member": "e⁻ + Ru(CO)2(CNMe) → Ru(CO)2 + CNMe⁻ (as loosely held pieces) (L = CNMe, methyl isocyanide)", "note": "CNMe⁻ has 1 stretched or broken N–C bond (3.40 Å). Without the long bond, its pieces are CN (Hirshfeld charge -0.92) and CH3 (Hirshfeld charge -0.08). So this value isn't comparable with an intact ion's.", "ωB97M-V": 2.0, "PBE0-D3(BJ)": 2.28, "r²SCAN-D4": 2.11, "B2GP-PLYP-D3(BJ)": 2.19, "CCSD(T)": 2.05}, {"member": "e⁻ + Ru(CO)2(PF3) → Ru(CO)2 + PF3⁻ (L = PF3, trifluorophosphine)", "ωB97M-V": 1.9, "PBE0-D3(BJ)": 1.85, "r²SCAN-D4": 1.9, "B2GP-PLYP-D3(BJ)": 2.04}, {"member": "e⁻ + Ru(CO)2(tBu-dad) → Ru(CO)2 + tBu-dad⁻ (L = tBu-dad, 1,4-di-tert-butyl-1,4-diazabutadiene)", "note": "The singlet of Ru(CO)2(tBu-dad) lies too close to its triplet to be sure of its spin.", "ωB97M-V": 2.59, "PBE0-D3(BJ)": 2.67, "r²SCAN-D4": 2.61, "B2GP-PLYP-D3(BJ)": 2.66}], "agreement": {"margin": 0.05, "all methods": {"on_each_member's_sign": {"agree": 3, "disagree": 0}, "on_each_pair's_order": {"agree": 3, "disagree": 0}}, "PBE0-D3(BJ) against ωB97M-V": {"on_each_member's_sign": {"agree": 3, "disagree": 0}, "on_each_pair's_order": {"agree": 3, "disagree": 0}, "mean_difference": 0.103, "mean_absolute_difference_as_percent_of_the_mean_size": 6.3, "mean_absolute_difference_in_changes_between_members_as_percent_of_their_mean_size": 47.8}, "r²SCAN-D4 against ωB97M-V": {"on_each_member's_sign": {"agree": 3, "disagree": 0}, "on_each_pair's_order": {"agree": 3, "disagree": 0}, "mean_difference": 0.0433, "mean_absolute_difference_as_percent_of_the_mean_size": 2.0, "mean_absolute_difference_in_changes_between_members_as_percent_of_their_mean_size": 15.9}, "B2GP-PLYP-D3(BJ) against ωB97M-V": {"on_each_member's_sign": {"agree": 3, "disagree": 0}, "on_each_pair's_order": {"agree": 3, "disagree": 0}, "mean_difference": 0.133, "mean_absolute_difference_as_percent_of_the_mean_size": 6.2, "mean_absolute_difference_in_changes_between_members_as_percent_of_their_mean_size": 17.4}}}]}